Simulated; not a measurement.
{"property": "how strain changes a hop's barrier", "host": "zinc-blende AlAs", "formula": "AlAs", "defect": "an interstitial Br", "symbol": "Br_i", "method": "Plane-wave PAW DFT, in a supercell of 256 sites with one k-point away from Γ, Gaussian smearing of 0.01 eV and no symmetry, at 0 K and without vibrations, dispersion or spin–orbit coupling. The starts are the lowest form and the highest saddle of the lowest path for long-range travel that a search with elastic bands had found in r²SCAN, without strain and with an older build. r²SCAN relaxed the atoms to 0.005 eV/Å without strain, and to 0.01 at each strain of the series. The saddle, to twice those forces, came from a minimum-mode search that tested its curvature and order once but not its ends, and was mostly followed by relaxations across that mode and our own Newton steps along it. HSE06 and PBEsol each moved the atoms again, without strain. Each method has its own lattice and elastic constants, and its cutoff's middle is 450 eV in r²SCAN, 390 eV in HSE06 and 390 eV in PBEsol. Each relaxed cell was searched for lower electronic states. A strained one starts from the unstrained structure and magnetic order, so another form may come lower under strain. Dipoles come from the stress less the perfect supercell's, averaged over the defect's own symmetry. Charged formation energies have Kumagai and Oba's correction, with r²SCAN's static permittivity and its slope in the strain. Their dipoles take the band edge's own slope, in place of the program's estimated offset. A barrier is a plain difference of energies.", "known_error": "This kind missed its check against measurements. The main methods missed five measured migration volumes, all small, by 93% of their mean size on average. Only one was in a host with a gap, germanium, where r²SCAN has the right sign but over twice the size. No saddle's anisotropy was checked. A migration volume can depend on the supercell's size, mostly in oxides and Ge. In r²SCAN a larger supercell changed 13 of 77 migration volumes by over 10% and 0.5 Å³, with a median of 19% among those. Ten of them were among the 32 in oxides, and two among the five in Ge.", "definitions": "Strain and stress are positive in tension. The conventional cell's a lies along x and its b in the plane of x and y, and tensors are listed as xx, yy, zz, yz, xz and xy. The elastic dipole is minus the formation energy's slope in the strain, with the atoms' chemical potentials fixed. The relaxation volume is that energy's slope in the pressure, where 1 Å³ is 6.24 meV/GPa. It's the crystal's change of volume at a fixed number of sites. An atom's listed neighbours are only its nearest, and may leave out bonds that are over about a tenth longer. A charged defect's values depend on where its electrons go, and have the Fermi level tied to the valence band's top unless they name the conduction band. Where a strain splits either edge, dipoles and slopes take its mean. The barrier is the saddle's energy over the lowest form's, which needn't lie beside it, and leaves out the defect's formation. The migration dipole is the saddle's less the mean over the lowest form's orientations, and a positive migration volume means that pressure raises the barrier. Under biaxial strain the crystal is a film on the named plane with a free face, and under uniaxial stress a bar along the named direction with free sides, both by linear elasticity. Planes or directions that are alike in r²SCAN are listed apart where another method tells them apart. They may be alike only by chance. Otherwise that method's state has less symmetry, or a slight distortion was averaged away in r²SCAN, and then which of them is singled out is arbitrary. Slopes are for the printed orientation under each equivalent plane or direction. The series takes at each sign the one that lowers the energy most, as if the defect could turn, and does so for the form and the saddle separately, so it gives the easiest copy of this hop, which needn't be enough for long-range travel. The barrier's slopes hold only while a strain splits the lowest form's orientations by less than kT.", "notes": ["This charge needn't be the stable one at a given Fermi level."], "host_crystal": {"space_group": "F-43m", "a_b_c_Å": {"r²SCAN": [5.679, 5.679, 5.679], "HSE06": [5.683, 5.683, 5.683], "PBEsol": [5.674, 5.674, 5.674]}, "volume_per_atom_Å3": {"r²SCAN": 22.89, "HSE06": 22.94, "PBEsol": 22.84}, "bulk_modulus_GPa": {"r²SCAN": 76, "HSE06": 76, "PBEsol": 72}, "elastic_constants_in_r²SCAN_GPa": {"C11": 116, "C12": 55, "C44": 58}, "band_gap_eV": {"r²SCAN": 1.81, "HSE06": 2.09, "PBEsol": 1.34}, "gap_under_pressure_meV_per_GPa": {"r²SCAN": -19.6, "HSE06": -21.4, "PBEsol": -23.3}}, "lowest_form": {"charge": 1, "net_spin_μB": 0, "structure_in_r²SCAN": {"point_group_within_0.04_Å": "m", "in_words": "One Br lies between the sites, with 1 Al at 2.35 Å and 1 As at 2.38 Å. One As has 1 Br at 2.38 Å and 3 Al at 2.43 to 2.51 Å, and lies 1.01 Å from a site of As, which in the perfect crystal has 4 neighbours at a mean 2.46 Å. The host's other largest moves are Al by 0.87 Å, As by 0.36 Å, Al by 0.30 Å and Al by 0.30 Å.", "nearest_atoms_Å": ["As 0.83 -0.83 0.21", "Br -0.83 0.83 -0.21", "Al -1.72 1.72 -2.19", "Al 1.78 -1.78 -1.82", "Al 1.85 1.16 1.35", "Al -1.16 -1.85 1.35", "As -2.89 2.89 -0.32"]}, "Bader_charges_and_volumes_in_r²SCAN": "Br -0.63 e and 27.4 Å³; As -1.14 e and 30.4 Å³; the perfect host's Al +2.11 e and 7.2 Å³; the perfect host's As -2.11 e and 38.6 Å³", "elastic_dipole_eV": {"r²SCAN": [12.0, 12.0, 14.2, -5.6, 5.6, -5.8], "HSE06": [11.6, 11.6, 13.6, -5.4, 5.4, -5.6], "PBEsol": [10.4, 10.4, 12.7, -4.8, 4.8, -4.6]}, "relaxation_volume_Å3": {"r²SCAN": 27.0, "HSE06": 26.1, "PBEsol": 24.8}, "relaxation_volume_with_the_Fermi_level_at_the_conduction_band_Å3": {"r²SCAN": 23.8, "HSE06": 22.6, "PBEsol": 21.1}}, "saddle": {"charge": 1, "net_spin_μB": 0, "structure_in_r²SCAN": {"point_group_within_0.04_Å": "m", "in_words": "One Br lies between the sites, with 1 As at 2.33 Å and 2 Al at 2.51 Å. One As has 1 Br at 2.33 Å and 2 Al at 2.36 to 2.37 Å, and lies 1.00 Å from a site of As, which in the perfect crystal has 4 neighbours at a mean 2.46 Å. The host's other largest moves are Al by 0.60 Å, Al by 0.60 Å, Al by 0.38 Å and Al by 0.37 Å.", "nearest_atoms_Å": ["As -0.09 1.16 -0.09", "Br 0.09 -1.16 0.09", "Al -1.70 1.83 -1.70", "Al 1.51 1.87 1.51", "Al -1.80 -1.67 1.66", "Al 1.66 -1.67 -1.80"]}, "Bader_charges_and_volumes_in_r²SCAN": "Br -0.70 e and 27.6 Å³; As -0.98 e and 31.4 Å³", "elastic_dipole_eV": {"r²SCAN": [12.5, 19.8, 12.5, -0.4, 0.0, -0.4], "HSE06": [12.3, 19.3, 12.3, -0.4, 0.1, -0.4], "PBEsol": [11.2, 17.4, 11.2, -0.5, 0.4, -0.5]}, "relaxation_volume_Å3": {"r²SCAN": 31.7, "HSE06": 31.0, "PBEsol": 29.6}, "relaxation_volume_with_the_Fermi_level_at_the_conduction_band_Å3": {"r²SCAN": 28.5, "HSE06": 27.5, "PBEsol": 25.8}}, "hop": {"largest_moves_between_its_ends": "As by (-1.1, 0.0, 1.1) Å and Br by (1.0, 0.0, -1.0) Å", "barrier_eV": {"r²SCAN": 1.24, "HSE06": 1.25, "PBEsol": 1.29}, "migration_dipole_eV": {"r²SCAN": [-0.2, 7.0, -0.2, -0.4, 0.0, -0.4], "HSE06": [0.0, 7.0, 0.0, -0.4, 0.1, -0.4], "PBEsol": [0.1, 6.3, 0.1, -0.5, 0.4, -0.5]}, "migration_volume_Å3": {"r²SCAN": 4.7, "HSE06": 4.9, "PBEsol": 4.8}, "slopes_of_the_barrier": {"meV_per_%_of_biaxial_strain": {"(0 0 1), (1 0 0)": {"r²SCAN": -70, "HSE06": -70, "PBEsol": -63}, "(0 1 0)": {"r²SCAN": 71, "HSE06": 67, "PBEsol": 61}}, "meV_per_%_of_strain_under_uniaxial_stress": {"[1 1 0], [0 1 1]": {"r²SCAN": -30, "HSE06": -30, "PBEsol": -25}, "[1 -1 0], [0 1 -1]": {"r²SCAN": -39, "HSE06": -38, "PBEsol": -36}, "[1 0 -1]": {"r²SCAN": 35, "HSE06": 34, "PBEsol": 34}, "[1 0 1]": {"r²SCAN": 35, "HSE06": 31, "PBEsol": 26}}}, "classical_rates_with_an_assumed_prefactor_of_1e13_per_s": {"at_400_°C": {"log10_of_hops_per_s": {"r²SCAN": 3.7, "HSE06": 3.7, "PBEsol": 3.3}, "factor_at_1_GPa_of_pressure": {"r²SCAN": 0.6, "HSE06": 0.59, "PBEsol": 0.6}, "range_of_the_methods_in_decades": 0.4}}}, "agreement_of_the_methods": "Each of the defect's volumes and slopes has 3 methods. Of the 11 that aren't close to zero, they agree on every sign, and their range is a median 9% of the largest size.", "series_in_r²SCAN": {"hydrostatic_pressure": {"volume_change_%": [-1.5, 0.0, 1.5], "pressure_GPa": [1.17, 0.0, -1.1], "lowest_form": {"mean_distance_from_Br_to_its_1_nearest_Al_Å": [2.344, 2.348, 2.352]}, "saddle": {"mean_distance_from_Br_to_its_1_nearest_As_Å": [2.33, 2.335, 2.339]}, "barrier_eV": [1.277, 1.243, 1.211]}, "biaxial_strain_on_(0 0 1)_unless_another_is_named": {"strain_%": [-2.0, -1.0, 0.0, 1.0, 2.0], "stress_GPa": [-2.55, -1.23, 0.0, 1.15, 2.24], "volume_change_per_unit_strain": 1.05, "lowest_form": {"plane": ["(0 0 1)", "(0 0 1)", null, "(0 1 0)", "(0 1 0)"], "mean_distance_from_Br_to_its_1_nearest_Al_Å": [2.35, 2.349, 2.348, 2.353, 2.358]}, "saddle": {"plane": ["(0 1 0)", "(0 1 0)", null, "(0 0 1)", "(0 0 1)"], "mean_distance_from_Br_to_its_1_nearest_As_Å": [2.323, 2.329, 2.335, 2.338, 2.339]}, "barrier_eV": [1.135, 1.195, 1.243, 1.188, 1.132]}, "uniaxial_stress_along_[1 1 0]_unless_another_is_named": {"strain_%": [-1.0, 0.0, 1.0], "stress_GPa": [-1.2, 0.0, 1.15], "volume_change_per_unit_strain": 0.52, "lowest_form": {"direction": ["[1 1 0]", null, "[0 1 -1]"], "mean_distance_from_Br_to_its_1_nearest_Al_Å": [2.348, 2.348, 2.352]}, "saddle": {"direction": ["[1 0 -1]", null, "[1 -1 0]"], "mean_distance_from_Br_to_its_1_nearest_As_Å": [2.332, 2.335, 2.338]}, "barrier_eV": [1.278, 1.243, 1.267]}}, "run_times": ["r²SCAN relaxation and search for lower states of the perfect supercell, in the DFT code (256 atoms): 180 s on 32 vCPUs (AMD EPYC).", "r²SCAN relaxation and search for lower states, in the DFT code (257 atoms): 382 s on 32 vCPUs (AMD EPYC 9755).", "r²SCAN relaxations and searches for lower states under strain of the perfect supercell, in the DFT code, 7 runs (256 atoms): 357 to 1,077 s each on 32 vCPUs (AMD EPYC, Intel Xeon).", "r²SCAN relaxations and searches for lower states under strain, in the DFT code (257 atoms): 2,427 s on 32 vCPUs (AMD EPYC 9755).", "r²SCAN saddle search and search for lower states, in the DFT code (257 atoms): 1,540 s on 32 vCPUs (Intel Xeon 6975P-C).", "r²SCAN saddle searches and searches for lower states under strain, in the DFT code (257 atoms): 3,659 s on 32 vCPUs (Intel Xeon 6975P-C).", "HSE06 relaxation and search for lower states of the perfect supercell, in the DFT code (256 atoms): 62 s on one H200.", "HSE06 relaxation and search for lower states, in the DFT code (257 atoms): 66 s on one H100.", "HSE06 saddle search and search for lower states, in the DFT code (257 atoms): 70 s on one H100.", "PBEsol relaxation and search for lower states of the perfect supercell, in the DFT code (256 atoms): 256 s on 16 vCPUs (AMD EPYC).", "PBEsol relaxation and search for lower states, in the DFT code (257 atoms): 368 s on 16 vCPUs (Intel Xeon 6975P-C).", "PBEsol saddle search and search for lower states, in the DFT code (257 atoms): 557 s on 16 vCPUs (Intel Xeon 6975P-C)."]}